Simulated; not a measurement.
{"formula": "AgTe", "space_group": "Pnma", "property": "the band gap in the modified Becke–Johnson potential, a semilocal stand-in for a hybrid", "method": {"name": "the mBJ potential, starting from the crystal as relaxed in r²SCAN+rVV10", "program": "VASP 6.6.1", "run_in": "mBJ", "in_general": "Tran and Blaha's potential (2009) is made for gaps. It is self-consistent on the ground state's structure and magnetic order, without spin–orbit coupling. In our tests against measured gaps, it erred by 0.2 eV without bias for 29 common s–p semiconductors, where r²SCAN was 0.55 too low. mBJ averaged 0.7 too low for wide-gap insulators, 0.4 for empty d shells and 1.3 for copper(I). Open d shells can be far off. VASP gives the potential and its levels, and our own scripts find the band edges.", "caveats": ["The authors of mBJ fitted its two parameters to the measured band gaps of 23 solids, and this crystal may have been among them."]}, "structure": {"cell": {"a": 19.889, "b": 8.942, "c": 4.656}, "sites": [["Ag", "4c", 0.0579, 0.25, 0.2106], ["Ag", "4c", 0.3457, 0.25, 0.2152], ["Ag", "8d", 0.0688, 0.0039, 0.6088], ["Te", "4c", 0.2402, 0.25, 0.8106], ["Te", "4c", 0.4747, 0.25, 0.7989], ["Te", "8d", 0.1586, 0.0227, 0.069]], "relaxed_in": "r²SCAN+rVV10", "starting_structure": "a measured one from the Crystallography Open Database"}, "values": {"band_gap_in_mBJ_in_eV": 0.62, "excess_of_the_least_direct_gap_over_the_band_gap_in_mBJ_in_eV": 0.03}, "notes_on_the_results": {"notes": ["Band gap in mBJ, by VASP, on the structure that r²SCAN+rVV10 gave: 0.62 eV, indirect, from a point near k = (0, 0, 0.11) to Γ. At their nearest, the two edges' k-points lie 0.15 Å⁻¹ apart. The least direct gap is 0.65 eV, at Γ. Here k is in the reciprocal axes of the conventional cell.", "The potential's strength c, which follows from the cell's mean of |∇ρ|/ρ, is 1.23. Becke and Johnson's own potential has c = 1.", "Band gap in r²SCAN+rVV10 itself, by our DFT code in the ground state: 0.54 eV, indirect, from a point near k = (0, 0, 0.11) to Γ."]}, "run_times": {"this_calculation": ["VASP, mBJ ground state and band-edge search (32 atoms, 30 k-points): 52 min on 16 vCPUs (AMD EPYC)."]}}